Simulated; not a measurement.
{"formula": "YMg3Pt2", "space_group": "Pmc2_1", "property": "electric field gradients and quadrupole couplings", "method": {"name": "r²SCAN", "program": "dft", "known_error": "These runs use's own PAW data, which differ from the ground state's."}, "notes": ["The gradients are for atoms at rest. Vzz is the tensor's principal value of largest size. A coupling is the size of eQVzz/h, for the isotope's tabulated quadrupole moment Q (Stone, IAEA, INDC(NDS)-0833, 2021). A site's number counts its element's sites in the structure's order.", "Spin–orbit coupling is left out, which can move the gradients at and beside Pt. In our tests it moved some heavy elements' by next to nothing, and Bi's in Bi₂Se₃ by over half."], "caution": "Some of these results are doubtful; see the notes after them.", "structure": {"cell": {"a": 4.094, "b": 8.313, "c": 6.998}, "sites": [["Y", "2a", 0, 0.0879, 0], ["Mg", "2a", 0, 0.3196, 0.3933], ["Mg", "2b", 0.5, 0.2018, 0.6689], ["Mg", "2b", 0.5, 0.4242, 0.0682], ["Pt", "2a", 0, 0.3805, 0.7748], ["Pt", "2b", 0.5, 0.1157, 0.2934]], "relaxed_in": "r²SCAN", "starting_structure": "a guess, made by putting other elements into another crystal's structure, and relaxing or resizing it with learned potentials"}, "values": {"sites": {"Y": {"Vzz_1e21_V_per_m2": 2.88, "asymmetry": 0.46}, "Mg1": {"Vzz_1e21_V_per_m2": -0.95, "asymmetry": 0.92, "isotope": "25Mg", "quadrupole_coupling_size_MHz": 4.55, "highest_NQR_line_MHz": 1.22}, "Mg2": {"Vzz_1e21_V_per_m2": 1.11, "asymmetry": 0.48, "isotope": "25Mg", "quadrupole_coupling_size_MHz": 5.33, "highest_NQR_line_MHz": 1.54}, "Mg3": {"Vzz_1e21_V_per_m2": 0.72, "asymmetry": 0.5, "isotope": "25Mg", "quadrupole_coupling_size_MHz": 3.47, "highest_NQR_line_MHz": 0.995}, "Pt1": {"Vzz_1e21_V_per_m2": 7.93, "asymmetry": 0.9, "Vzz_axis": "towards a neighbouring Y"}, "Pt2": {"Vzz_1e21_V_per_m2": -14.2, "asymmetry": 0.51, "Vzz_axis": "along b"}}}, "ground_state": {"method": "r²SCAN", "program": "dft", "energy_above_hull_meV_per_atom": 1, "magnetic_order": "none"}, "notes_on_the_results": {"notes": ["By Löwdin's projections in the DFT code, Pt1's d orbitals hold 9.46 electrons, and dxy + dx²−y² − (dxz + dyz)/2 − dz² is +0.06, with z along the axis of Vzz; Pt2's d orbitals hold 9.29 electrons, and dxy + dx²−y² − (dxz + dyz)/2 − dz² is −0.05, with z along the axis of Vzz. These counts move charge from anions to cations, so they compare only between sites with like neighbours, and to about 0.03 electron. A positive imbalance makes Vzz more positive, but uneven p orbitals, which aren't counted, often outweigh it.", "The gradient at Pt1 and Pt2 is what is left of large parts that cancel.", "At Y, Mg1, Mg2 and Mg3, a coarser mesh of k-points may change the gradient by up to a quarter, or by 0.04 × 10²¹ V/m² where it is small.", "We haven't compared a gradient at Pt1 and Pt2 with measurement, so the known error doesn't cover it.", "Where the asymmetry is near 1, Vzz's sign and axis say little."]}, "run_times": {"this_property": ["r²SCAN single point with electric field gradients (12 atoms, 840 k-points): 2.2 min on 4 vCPUs (Intel Xeon).", "r²SCAN single point with electric field gradients on a coarser k-mesh as a check (12 atoms, 360 k-points): 95 s on 4 vCPUs (Intel Xeon).", "r²SCAN single point (12 atoms, 360 k-points): 62 s on 4 vCPUs (AMD EPYC).", "Together these used 19 vCPU-minutes."]}}